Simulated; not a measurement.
{"formula": "Ba", "space_group": "Im-3m", "property": "sound speeds, the Debye temperature, and rough estimates of the thermal conductivity", "method": {"name": "Christoffel's equation for sound, starting from the crystal as relaxed in LDA", "program": "dft", "run_in": "LDA", "by_quantity": ["Debye temperature, longitudinal speed of sound, transverse speed of sound: LDA, from the elastic constants"], "in_general": "The elastic constants, from strained cells in the ground state's own method, give the speeds and the Debye temperature. Cahill's model gives the conductivity of a glass, and Slack's formula a rough one for the crystal, with no scattering calculated and the anharmonicity guessed from Poisson's ratio. In our test on 51 measured crystals, with r²SCAN's elastic constants, Slack's was typically off by a factor of 2.6, either way. The ground state's own program gives the stresses. Our own scripts fit the elastic constants to them, and apply the published formulas."}, "structure": {"cell": {"a": 4.757}, "sites": [["Ba", "2a", 0, 0, 0]], "relaxed_in": "LDA", "starting_structure": "a measured one from the Crystallography Open Database"}, "values": {"longitudinal_sound_speed_of_a_polycrystal_in_km/s": 2.11, "shear_sound_speed_of_a_polycrystal_in_km/s": 1.24, "Debye_mean_of_the_sound_speeds_in_km/s": 1.31, "highest_sound_speed_in_any_direction_in_km/s": 2.49, "lowest_sound_speed_in_any_direction_in_km/s": 0.78, "acoustic_impedance_of_a_polycrystal_in_MRayl": 8.9, "Debye_temperature_from_the_elastic_constants_in_K": 103, "least_lattice_thermal_conductivity_at_300_K_by_Cahill's_model_in_W/(m_K)": 0.18, "lattice_thermal_conductivity_at_300_K_by_Slack's_formula_in_W/(m_K)": null}, "notes_on_the_results": {"notes": ["Sound, from the elastic constants by the DFT code's LDA: in a polycrystal 2.11 km/s lengthwise and 1.24 in shear, from a bulk modulus of 10.2 GPa, a shear modulus of 6.5 GPa and a density of 4.24 g/cm³. Its acoustic impedance is 8.9 MRayl.", "The three waves' speeds in km/s are 1.79, 1.68 and 1.68 along a. Over all directions they range from 0.78 to 2.49.", "Debye temperature: 103 K, from a mean speed of 1.31 km/s, which is over the single crystal's directions and weights the slowest waves most.", "Cahill's model gives 0.18 W/(m K) at 300 K for the conductivity that its lattice would have as a glass, which is roughly the least that it could have.", "In LDA it is a metal, whose electrons carry and scatter heat, so Slack's estimate is left out."]}, "run_times": {"this_calculation": ["LDA relaxation in a fixed cell for the elastic constants, 2 runs (1 atom, 20×20×20 k-mesh, 1 step): 9 s each on 4 vCPUs (AMD EPYC)."]}}